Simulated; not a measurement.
{"formula": "RbTlPuCl6", "space_group": "P-31c", "property": "relaxed structure and formation energy", "method": {"name": "r²SCAN+rVV10", "program": "dft", "known_error": "On compounds of Pa to Cm in our tests, with or without rVV10, it missed over 50 measured formation enthalpies by 0.07 to 0.08 eV per atom and 147 volumes by 2.2% on average."}, "notes": ["A learned potential took the relaxation's first steps, and DFT finished it. No distortion of lower symmetry was looked for, except any that an order of spins or orbitals brings, so the crystal may be unstable against one.", "The values with spin–orbit coupling rest on a further run, with no atom moved and the spins started along c. All the others leave it out. With Pa to Cm we haven't tested the coupling's effect on the formation energy against measurement, and it can differ much between functionals and between programs.", "The hull is built from a list of measured and predicted phases of these elements, in the same method. Most of those were relaxed by a learned potential and then loosely by DFT, which in a few left the potential's cell as it was.", "In our tests the cohesive energies of Th to Cm missed by up to 1 eV per atom.", "Without spin–orbit coupling, which lowers free atoms of Tl, Pb, Bi and Po, the cohesive energy is too high.", "The density takes Pu's mass number as 244.", "The formation energy is relative to bcc Rb, hcp Tl, distorted δ-Pu (not its usual form, antiferromagnetic in r²SCAN+rVV10, unlike the real metal) and Cl₂ molecules.", "Our list of phases has no other structure of this formula, so none was compared.", "A partly filled 5f shell has several states in r²SCAN, and a calculation can end in one that is up to 0.1 eV per atom above the lowest, with another gap and another ranking of the magnetic orders.", "The moments on plutonium are the spins alone, without the orbital moment, which opposes the spin and is usually as large or larger. The real moments on plutonium, and their order, may be quite different, or they may vanish.", "Plutonium has no stable isotope, so this crystal is radioactive.", "With spin–orbit coupling a gap in r²SCAN+rVV10 is usually too narrow, so it needn't be nearer the real one than the gap without.", "r²SCAN+rVV10 can choose the wrong magnetic order, or give one to a crystal that really has none."], "caution": "Some of these results are doubtful; see the notes after them.", "structure": {"cell": {"a": 7.923, "c": 11.109}, "sites": [["Rb", "2c", "1/3", "2/3", 0.25], ["Tl", "2b", 0, 0, 0], ["Pu", "2d", "2/3", "1/3", 0.25], ["Cl", "12i", 0.0639, 0.3903, 0.6197]], "relaxed_in": "r²SCAN+rVV10", "before_relaxation": {"source": "a calculated one from the Alexandria database", "space_group": "P-31c", "cell": {"a": 7.941, "c": 12.156}, "sites": [["Rb", "2c", "1/3", "2/3", 0.25], ["Tl", "2b", 0, 0, 0], ["Pu", "2d", "2/3", "1/3", 0.25], ["Cl", "12i", 0.067, 0.3938, 0.6273]]}}, "values": {"formation_energy_eV_per_atom": -1.984, "energy_above_hull_meV_per_atom": 48, "cohesive_energy_eV_per_atom": 3.62, "band_gap_eV": 1.12, "gap_is_direct": true, "least_direct_gap_eV": 1.12, "density_g_per_cm3": 4.11, "volume_Å3_per_atom": 33.55, "magnetic_order": "ferromagnetic", "kind_of_order_is_decided_in_this_method": false, "net_moment_μB_per_formula_unit": 4.0, "formation_energy_with_spin_orbit_eV_per_atom": -1.975, "band_gap_with_spin_orbit_eV": 1.02, "dimensions_of_bonding": 3, "is_polar": false, "nearest_neighbours_Å": {"Pu–Cl": 2.6, "Tl–Cl": 3.17, "Rb–Cl": 3.28}, "neighbours": {"Rb": "6 Cl at 3.28 Å", "Tl": "6 Cl at 3.17 Å", "Pu": "6 Cl at 2.60 Å [PuCl₆ octahedron]", "Cl": "1 Pu at 2.60 Å, 1 Tl at 3.17 Å and 1 Rb at 3.28 Å"}, "lowest_mixture_of_other_formulas": [{"formula": "Rb2PuCl6", "space_group": "P6_3mc", "share_of_atoms": 0.5, "formation_energy_eV_per_atom": -2.293, "structure_is_from": "the Materials Project"}, {"formula": "Tl2PuCl6", "space_group": "P2_1/c", "share_of_atoms": 0.5, "formation_energy_eV_per_atom": -1.772, "structure_is_by_analogy": true}], "energy_above_that_mixture_meV_per_atom": 48}, "notes_on_the_results": {"notes": ["Through its 6 Cl, Tl shares corners with 6 Pu. Through its 6 Cl, Pu shares corners with 6 Tl. That count leaves out Rb.", "The magnetic order is undecided, since the lowest states are too close to rank with confidence.", "The gap depends on the order: in r²SCAN+rVV10 and on the same k-points, another state, with opposed spins and no net moment, has a gap that is 0.10 eV wider.", "A distortion to a lower symmetry strains the crystal by up to 1.2% and shifts atoms by up to 0.03 Å, which is averaged out in the structure that is given.", "The band gap is direct, at a point near k = (0.26, 0.15, 0.04). Both edges of the gap belong to the majority spin. The conduction bands are as low at M, to within 0.01 eV. r²SCAN puts the filled 5f levels of plutonium too high and the empty ones too low, so the real gap may be much wider than r²SCAN's, as it was by 1.5 to 2 eV in our tests of three dioxides. Here k is in the reciprocal axes of the conventional cell."]}, "run_times": {"relaxation_and_ground_state": ["The learned potential PET-OMat, first guess at the structure, which DFT may not use (18 atoms): 18 s on 4 vCPUs (Intel Xeon).", "r²SCAN+rVV10 single point, 4 runs (18 atoms, spin-polarised): from 1.9 min (24 k-points, light settings) to 2.9 min (3×3×3 k-mesh, light settings) on 4 vCPUs (Intel Xeon), summing to 9.7 min.", "r²SCAN+rVV10 single point, 10 runs (spin-polarised): from 28 s (18 atoms, 48 k-points, light settings) to 3.4 min (36 atoms, 24 k-points, light settings) on 16 vCPUs (Intel Xeon), summing to 21 min.", "r²SCAN+rVV10 relaxation, 10 runs (spin-polarised): from 98 s (18 atoms, 48 k-points, 2 steps) to 17 min (36 atoms, 12 k-points, 10 steps) on 16 vCPUs (Intel Xeon), summing to 71 min.", "r²SCAN+rVV10 single point with band energies, 4 runs (18 atoms, spin-polarised): from 86 s (12 k-points, bands at 16 k-points) to 3.5 min (60 k-points, bands at 59 k-points) on 16 vCPUs (Intel Xeon), summing to 10 min.", "r²SCAN+rVV10+SOC single point with band energies, 2 runs (18 atoms, 12 k-points): 15 min (bands at 16 k-points) and 53 min (with a search for the band edges over many further k-points) on 16 vCPUs (Intel Xeon).", "Together these used 46 vCPU-hours."]}}